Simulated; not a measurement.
{"step": "Al(CH3)2* + MoO2I2* → Al(CH3)2I* + MoO2I*", "face": "Mo(111)", "about": "Part of a network of reactions for the thermal atomic layer deposition of Mo on itself. The slab was cut from the crystal at rev-vdW-DF2's lattice (a = 3.149 Å), and is 9.7 Å thick, with its lowest 50% of atoms held. In rev-vdW-DF2 its surface energy is 8% above that of the lowest face that was tried, (110). In rev-vdW-DF2's tests of this slab with Cl, CO and an adatom, a finer k-mesh than the energies' moved an energy of adsorption by up to 0.03 eV (1.5%), a wider cell (where the site was the same) by 0.010 eV (0.6%), and more held layers by 0.06 eV (3.7%), where the percentages are of those energies' mean size.", "method": "Plane-wave PAW DFT in our DFT code. rev-vdW-DF2 made the structures and vibrations, from starts that learned potentials proposed, and r²SCAN+rVV10, optB88-vdW and RPBE are single points on those structures. optB88-vdW is close kin to rev-vdW-DF2, so their agreement shows little, and RPBE has no dispersion, so it binds large fragments too weakly. A star marks what is adsorbed. Each fragment is alone in its cell on a clean face, where a film that grows is crowded and rough. Energies are electronic, with no zero-point energy unless they say so. The slab is Mo84, with its lowest 42 atoms held, in a cell of 1.20 nm² by 25 Å, with a dipole correction. Its k-mesh is 2×2 shifted for structures and 3×3 shifted for energies, which are extrapolated from a Gaussian smearing of 0.2 eV. Each energy had a search for lower electronic states. rev-vdW-DF2's also tested for a magnet, and the other methods have spin only where it found one. Wavenumbers are with the slab held still, so by the reduced mass the stretch of a bond to one of its atoms is too low, by up to about half where that atom is much the lighter. Reactants and products are each at their lowest found, and apart, from runs that aren't among those timed here. For a metal complex that any cycle doses, a whole silane, H2, O2, O3 and N2O, that is only among the forms in which it lands from the gas. Atoms count as bonded within 1.22 times the sum of their covalent radii plus 0.1 Å, and hollows of different stacking aren't told apart.", "search": "The learned potential PET-MAD began 36 scans and 80 guesses with the bonds half made, and refined the lowest. DFT tried 1 of the lowest paths, and a lower one may exist. Moves between sites and conformers are taken to be faster than the step. One calculator jumped between all these structures, which is the likely cause of any warning on its trajectory's energy.", "known_errors": ["Against 15 barriers of small molecules on Ru, Rh, Ir and NiAl, derived from measurements (three are those of functionals that match molecular beams, one of them RPBE), the mean absolute error was 0.41 eV (46% of the mean size) in rev-vdW-DF2, 0.50 (55%) in r²SCAN+rVV10, 0.35 (39%) in optB88-vdW and 0.16 (18%) in RPBE. On average rev-vdW-DF2 put the 7 from the gas 0.56 eV (77%) too low, the 5 splittings on the surface 0.29 eV (31%) too low and the 3 recombinations 0.28 eV (22%) too high. In rev-vdW-DF2, 29 differences between them of over 0.2 eV (0.87 on average) were 58% off, and 86% had the right sign. So rev-vdW-DF2 missed our pass mark (0.2 eV and 25%, with differences under 50% off and 85% right in sign). RPBE met it. Trends between faces are barely tested. No measured case had a halogen, a precursor or a large ligand, or was on Mo or a silicide.", "In all 26 whole reactions that were checked against tabulated enthalpies (of metal halides, carbonyls and RuO₄), all four methods put the way from the gaseous precursor to the film too far uphill, by a mean 1.6 to 1.9 eV a molecule (47% to 57% of the mean size). Their spread doesn't show this error, and how it's shared among the steps is unknown.", "A random 162 steps were searched again on PET-MAD alone, about three times as hard and from another seed. In rev-vdW-DF2 its top was over 0.1 eV lower (about 14% of a typical barrier) in 24, and that much higher in 11. Only 10 of the lower ones were converged saddles that lead to the products, and those were at most 0.5 eV lower.", "As a test of the program alone, VASP made r²SCAN+rVV10 single points on the same structures for 1099 steps of smaller fragments without spin. Its barriers differed from our DFT code's by a mean 0.004 eV (0.6% of their mean size), and by at most 0.03."], "outcome": "On the lowest proposed path DFT couldn't converge this step's saddle, so the barrier is only an estimate, which may be too high or too low. The top is no stationary point: DFT relaxed it with its reacting coordinates held where PET-MAD's path was highest, and with springs on any other bond within the adsorbate that was about to part. ", "reaction_energy_eV": {"rev-vdW-DF2": 0.34, "r²SCAN+rVV10": 0.37, "optB88-vdW": 0.3, "RPBE": 0.2, "range": "0.17 eV, 56% of their mean size (0.07 eV without RPBE)", "signs": "agree"}, "in_rev-vdW-DF2": {"apart": {"Al(CH3)2*": "Al to 7 Mo; C to 1 Mo (×2)", "MoO2I2*": "Mo to 7 Mo; I to 1 Mo; I to 3 Mo; O to 2 Mo (×2)", "Al(CH3)2I*": "Al to 7 Mo; C to 1 Mo (×2); I to 1 Mo", "MoO2I*": "Mo to 7 Mo; I to 1 Mo; O to 2 Mo (×2)"}, "at_the_top": {"bonds_to_the_slab_Å": {"Al1–Mo(s)": [2.66, 2.72, 2.8, 2.87, 3.09, 3.12, 3.28], "C2–Mo(s)": [2.21], "C6–Mo(s)": [2.38], "Mo10–Mo(s)": [2.49, 2.69, 2.71, 2.81, 2.95, 3.07, 3.09], "I11–Mo(s)": [2.87, 2.95], "I12–Mo(s)": [2.76], "O13–Mo(s)": [2.03, 2.09], "O14–Mo(s)": [2.07, 2.09]}, "own_bonds_Å": {"Al1–C2": 2.32, "Al1–C6": 2.12, "Al1–I11": 2.62, "Mo10–I12": 2.84, "Mo10–O13": 2.13, "Mo10–O14": 2.06}, "bader_charge_e": -2.01, "bader_charges_e": {"Al1": 1.61, "C2": -0.65, "C6": -0.74, "Mo10": 0.75, "I11": -0.58, "I12": -0.42, "O13": -1.05, "O14": -1.06}, "work_function_eV": {"clean": 4.27, "with_it": 4.08}, "d_band_centre_of_the_bonded_atoms_when_clean_eV": -0.17, "largest_move_of_a_slab_atom_Å": 0.22, "wavenumbers_cm-1": "32 36 56 61 97 107 121 128 141 151 181 185 198 221 240 260 277 278 292 311 324 360 363 446 456 488 499 568 599 633 1156 1179 1349 1353 1375 1381 2786 2800 2905 2906 2963 2992"}}, "doubts": ["Some of these results are doubtful; see the notes after them."], "notes_on_the_results": {"doubts": ["MoO2I2* is 0.21 eV higher in rev-vdW-DF2 in the lowest pose found with no bond past the usual limit.", "MoO2I* has a pose 0.33 eV lower in rev-vdW-DF2 that counts as broken, though its Mo–I distance is only 3.57 Å, so its energy depends on where a bond is taken to end."]}, "run_times": ["a search for a fragment's poses with the learned potential PET-MAD (93 atoms): 916 s on 16 vCPUs (Intel Xeon).", "a search for a step's saddles with the learned potential PET-MAD (98 atoms): 3,079 s on 16 vCPUs (Intel Xeon).", "rev-vdW-DF2 search for a saddle and its ends in our DFT code, with the learned potential PET-MAD choosing the steps (98 atoms): 894 s on 16 vCPUs (AMD EPYC).", "rev-vdW-DF2 relaxation of a slab in our DFT code (84 atoms): 71 s on 16 vCPUs (Intel Xeon).", "rev-vdW-DF2 single point on a slab in our DFT code, with a search for lower electronic states, 3 runs (84 to 98 atoms): 55 to 1,027 s each on 16 vCPUs (AMD EPYC, Intel Xeon).", "r²SCAN+rVV10 single point on a slab in our DFT code, with a search for lower electronic states, 2 runs (84 to 98 atoms): 183 to 431 s each on 16 vCPUs (AMD EPYC, Intel Xeon).", "optB88-vdW single point on a slab in our DFT code, with a search for lower electronic states, 2 runs (84 to 98 atoms): 81 to 192 s each on 16 vCPUs (Intel Xeon).", "RPBE single point on a slab in our DFT code, with a search for lower electronic states, 2 runs (84 to 98 atoms): 149 to 168 s each on 16 vCPUs (Intel Xeon).", "rev-vdW-DF2 force constants of an adsorbate by finite differences in our DFT code, 3 runs (98 atoms): 734 to 1,200 s each on 16 vCPUs (AMD EPYC, Intel Xeon)."]}